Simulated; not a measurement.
{"formula": "FePd4Au5", "space_group": "C2/m", "property": "relaxed structure and formation energy", "method": {"name": "r²SCAN", "program": "dft", "known_error": "On magnetic metals in our tests, it missed measured formation enthalpies by 0.08 eV per atom and volumes by 2% on average. Its competing phases and elements may have used any of our builds. Put on one zero, their energies agreed within 0.13 meV per atom in nine of ten, but about one magnetic run in fifty ended in another state."}, "notes": ["A learned potential took the relaxation's first steps, and DFT finished it. No distortion of lower symmetry was looked for, except any that an order of spins or orbitals brings, so the crystal may be unstable against one.", "The values with spin–orbit coupling rest on a further run, with no atom moved and the spins started along c. All the others leave it out.", "The hull is built from a list of measured and predicted phases of these elements, in the same method. Most of those were relaxed by a learned potential and then loosely by DFT, which in a few left the potential's cell as it was.", "In our tests the cohesive energies of 22 transition metals missed by 0.4 eV per atom on average, and a compound carries its elements' errors in proportion.", "The states at the Fermi level are averaged over about 0.1 eV.", "A label such as Pd1 counts that element's sites, in the structure's order.", "The formation energy is relative to ferromagnetic bcc Fe, fcc Pd (ferromagnetic in r²SCAN, unlike the real metal; the moments lower that metal by about 10 meV per Pd atom) and fcc Au.", "Our list of phases has no other structure of this formula, so none was compared.", "r²SCAN puts the magnetic metals Cr, Fe and Co too low in energy beside many of their compounds, so one that has been made can seem unstable, most of all where that element is among its competing phases. In our tests, the formation energies of CoSb, Co₂P, Zr₂Co, HfCo₂, FeGe, FeSi and Cr₃Si lay about 0.1 to 0.2 eV per atom above measured ones, but those of Pt's alloys with Cr or Fe (CrPt₃, FePt, FePt₃ and Fe₃Pt) lay about as far below.", "r²SCAN can give a metal moments that are too large, or that the real one lacks, and can choose the wrong order."], "structure": {"cell": {"a": 14.689, "b": 2.839, "c": 8.011, "beta": 106.57}, "sites": [["Fe", "2a", 0, 0, 0], ["Pd", "4i", 0.1982, 0, 0.0993], ["Pd", "4i", 0.4038, 0, 0.7173], ["Au", "2c", 0, 0, 0.5], ["Au", "4i", 0.201, 0, 0.6011], ["Au", "4i", 0.4011, 0, 0.1882]], "relaxed_in": "r²SCAN", "before_relaxation": {"source": "a calculated one from the Alexandria database", "space_group": "C2/m", "cell": {"a": 14.835, "b": 2.861, "c": 8.09, "beta": 106.48}, "sites": [["Fe", "2a", 0, 0, 0], ["Pd", "4i", 0.1986, 0, 0.0997], ["Pd", "4i", 0.4034, 0, 0.7174], ["Au", "2c", 0, 0, 0.5], ["Au", "4i", 0.2005, 0, 0.6008], ["Au", "4i", 0.4016, 0, 0.1875]]}}, "values": {"formation_energy_eV_per_atom": -0.075, "energy_above_hull_meV_per_atom": 52, "cohesive_energy_eV_per_atom": 3.89, "band_gap_eV": 0.0, "states_at_fermi_level_per_eV_per_atom": 0.53, "unenhanced_sommerfeld_coefficient_mJ_per_K2_per_mol_of_atoms": 1.25, "density_g_per_cm3": 15.21, "volume_Å3_per_atom": 16.01, "magnetic_order": "ferromagnetic", "kind_of_order_is_decided_in_this_method": true, "net_moment_μB_per_formula_unit": 3.99, "formation_energy_with_spin_orbit_eV_per_atom": -0.082, "band_gap_with_spin_orbit_eV": 0.0, "states_at_fermi_level_with_spin_orbit_per_eV_per_atom": 0.55, "dimensions_of_bonding": 3, "is_polar": false, "nearest_neighbours_Å": {"Fe–Pd": 2.7, "Pd–Au": 2.74, "Au–Au": 2.83}, "neighbours": {"Fe": "6 Pd (4 at 2.70 and 2 at 2.79 Å), 4 Au at 2.77 Å and 2 Fe at 2.84 Å [cuboctahedron]", "Pd1": "5 Au (2 at 2.74, 2 at 2.82 and 1 at 2.86 Å), 6 Pd (2 at 2.77, 2 at 2.84 and 2 at 2.87 Å) and 1 Fe at 2.79 Å [cuboctahedron]", "Pd2": "2 Fe at 2.70 Å, 6 Au at 2.75 to 2.94 Å and 4 Pd (2 at 2.77 and 2 at 2.84 Å) [cuboctahedron]", "Au1": "8 Au (2 at 2.83, 2 at 2.84 and 4 at 2.88 Å) and 4 Pd at 2.91 Å [cuboctahedron]", "Au2": "5 Pd (2 at 2.82, 1 at 2.86 and 2 at 2.94 Å) and 7 Au (3 at 2.83, 2 at 2.84 and 2 at 2.93 Å) [cuboctahedron]", "Au3": "4 Pd (2 at 2.74, 1 at 2.75 and 1 at 2.86 Å), 2 Fe at 2.77 Å and 6 Au (2 at 2.84, 2 at 2.88 and 2 at 2.93 Å) [cuboctahedron]"}, "lowest_mixture_of_other_formulas": [{"formula": "Pd4Au7", "space_group": "P-1", "share_of_atoms": 0.4, "formation_energy_eV_per_atom": -0.107, "structure_is_by_analogy": true}, {"formula": "FePd2Au", "space_group": "P4/mmm", "share_of_atoms": 0.4, "formation_energy_eV_per_atom": -0.16, "structure_is_from": "OQMD"}, {"formula": "Pd3Au8", "space_group": "C2/m", "share_of_atoms": 0.2, "formation_energy_eV_per_atom": -0.099, "structure_is_from": "Alexandria"}], "energy_above_that_mixture_meV_per_atom": 52}, "run_times": {"relaxation_and_ground_state": ["The learned potential PET-OMat, first guess at the structure, which DFT may not use (10 atoms): 7 s on 4 vCPUs (Intel Xeon).", "r²SCAN single point, 2 runs (10 atoms): 30 s (225 k-points, light settings) and 44 s (60 k-points, spin-polarised) on 4 vCPUs (Intel Xeon).", "r²SCAN single point, 17 runs (spin-polarised): from 10 s (10 atoms, 270 k-points, light settings) to 3.3 min (20 atoms, 324 k-points) on 16 vCPUs, summing to 19 min.", "r²SCAN relaxation, 4 runs (spin-polarised): from 30 s (10 atoms, 240 k-points, 6 steps) to 5.3 min (40 atoms, 160 k-points, 4 steps) on 16 vCPUs (AMD EPYC), summing to 9.8 min.", "r²SCAN single point with band energies (10 atoms, 648 k-points, bands at 377 k-points, spin-polarised): 46 s on 16 vCPUs (AMD EPYC).", "r²SCAN single point with density of states (10 atoms, 120 k-points, 960-point k-mesh for the density of states, spin-polarised): 29 s on 16 vCPUs (AMD EPYC).", "r²SCAN+SOC single point with density of states (10 atoms, 120 k-points, 960-point k-mesh for the density of states): 75 s on 16 vCPUs (AMD EPYC).", "Together these used 8.5 vCPU-hours."]}}